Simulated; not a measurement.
{"formula": "TbZn", "space_group": "Pm-3m", "property": "Bader charges", "method": {"name": "r²SCAN, with Bader's analysis of the density", "program": "our DFT code", "known_error": "In our tests on ten compounds of lanthanides with 4f in the core, our DFT code's charge on the lanthanide was 0.03 to 0.08 e higher than VASP's, and no other element's differed by more."}, "notes": ["A Bader charge is not an oxidation state: in a salt it's usually smaller, and in an alloy it also counts how the atoms share the space.", "Our own script averages the atoms' charges, and gives any maximum of the density on a bond between two like atoms of a non-metal or metalloid to those atoms.", "Electrons between the atoms, as in an electride, count as an atom's unless the density has a maximum there.", "The remaining notes are on the crystal's structure and ground state.", "Tb is calculated as trivalent, with its 4f electrons held in the core, so their moment and levels are left out. Its PAW file is pslibrary's, regenerated with an added f projector that was set by agreement with VASP."], "caution": "The crystal's structure or ground state is in some doubt; see the notes after the results.", "values": {"mean_charges_e": {"Tb": 1.29, "Zn": -1.29}, "mean_basin_volumes_Å3": {"Tb": 19.6, "Zn": 25.6}}, "structure": {"cell": {"a": 3.561}, "sites": [["Tb", "1a", 0, 0, 0], ["Zn", "1b", 0.5, 0.5, 0.5]], "relaxed_in": "r²SCAN", "starting_structure": "a measured one from the Crystallography Open Database"}, "ground_state": {"method": "r²SCAN", "program": "our DFT code", "energy_above_hull_meV_per_atom": 0, "magnetic_order_without_4f_moments": "ferromagnetic", "kind_of_order_is_decided_in_this_method": false}, "notes_on_the_results": {"notes": ["The remaining notes are on the crystal's structure and ground state.", "The magnetic order is undecided, since the lowest states are too close to rank with confidence. DFT often gives a metal weak moments, outside its 4f shells, that the real one lacks, so this one's may not be real."]}, "run_times": {"this_property": ["Our DFT code, r²SCAN single point with Bader charges (2 atoms, 4,394 k-points, spin-polarised): 15 s on 4 vCPUs (AMD EPYC)."]}}